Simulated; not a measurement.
{"formula": "Cs2Sr3Cl8", "space_group": "C2/m", "property": "orbital make-up of the electronic states", "method": {"name": "r²SCAN+rVV10, with Löwdin's projections of the states", "program": "our DFT code", "known_error": "In our tests on 61 crystals, our DFT code and VASP agreed within 0.05 eV on a centre and 1 point on a share nine times in ten, but another choice of orbitals often changes a share by 10 to 60% of itself, and typically moves a centre by 0.1 eV, or by 0.3 for an early metal's d and 0.7 for a metal's p."}, "notes": ["Our DFT code projects the states on free atoms' orbitals, made orthogonal by Löwdin's method, and our own script averages over energy, so counts and shares are approximate.", "A shell's centre is the mean energy of the middle 80% of its filled states, over all its element's atoms, and its marks are the means around their 10% and 90% points. Its count includes its share of the bonds, so a formally empty shell has one too.", "Energies are from the valence-band top, and states are counted down to −17 eV. A shell may have gaps between its marks, so its centre is a mean and needn't be a level. Weight in a distant band can pull a mark far out, and the centre too.", "The shares of the highest filled and the lowest empty state are means over any states that are degenerate with them. Those within 0.3 eV can differ, since a flatter band nearby can outweigh that state.", "The empty d shell of Sr is projected on for the shares, and not for the counts.", "The empty d shell of Cs isn't projected on, so the other atoms' shares take in part of that weight.", "The d shell of Sr is wide enough to take in part of the neighbours' states, so its weight in the filled states can be too high.", "These states are calculated without spin–orbit coupling, which would split Cs 5p.", "The remaining notes are on the crystal's structure and ground state.", "The gap of a halide in r²SCAN+rVV10 is typically 25 to 35% too narrow, by our tests."], "caution": "Some of these results are doubtful; see the notes after them.", "values": {"filled_shells": {"Cs 5p": {"electrons_per_atom": 6.0, "centre_eV": -5.55, "lower_mark_eV": -5.6, "upper_mark_eV": -5.4}, "Cl 3p": {"electrons_per_atom": 5.8, "centre_eV": -0.69, "lower_mark_eV": -1.4, "upper_mark_eV": -0.1}}, "shares_within_0.3_eV_of_the_valence_band_top_percent": {"Cl 3p": 97, "Sr 4d": 1, "the rest": 2}, "shares_within_0.3_eV_of_the_conduction_band_bottom_percent": {"Sr 4d": 9, "Cl 3p": 2, "the rest": 89}, "shares_of_the_highest_filled_state_percent": {"Cl 3p": 98, "the rest": 1}, "shares_of_the_lowest_empty_state_percent": {"Sr 4d": 7, "the rest": 92}}, "structure": {"cell": {"a": 16.26, "b": 8.8, "c": 7.478, "beta": 109.51}, "sites": [["Cs", "4i", 0.2731, 0, 0.8355], ["Sr", "2a", 0, 0, 0], ["Sr", "4h", 0, 0.2586, 0.5], ["Cl", "4i", 0.0963, 0, 0.4068], ["Cl", "4i", 0.3877, 0, 0.5282], ["Cl", "8j", 0.1035, 0.2212, 0.8921]], "relaxed_in": "r²SCAN+rVV10", "starting_structure": "a calculated one from the Alexandria database"}, "ground_state": {"method": "r²SCAN+rVV10", "program": "our DFT code", "energy_above_hull_meV_per_atom": 80, "magnetic_order": "none"}, "notes_on_the_results": {"notes": ["The highest energy at which Cs 5p holds most of the states is −5.46 eV, and the next band begins 3.80 eV above that.", "The rest of the states lies in shells that aren't named, such as most elements' outer s, or in no orbital, as between the atoms. At the conduction-band bottom it is so large that the named shells are a poor description. Most metals' empty p shells aren't projected on, so their neighbours' counts and shares take in part of that weight."]}, "run_times": {"this_property": ["Our DFT code, r²SCAN+rVV10 single point with density of states, 2 runs (13 atoms, 4×4×4 k-mesh, 8×8×8 k-mesh for the density of states): 69 to 70 s each on 16 vCPUs (Intel Xeon).", "Of these, the runs added for the analysis of the shells (methods run: r²SCAN+rVV10) used 19 vCPU-minutes.", "Of these, the runs added for the analysis of the band edges (methods run: r²SCAN+rVV10) used 18 vCPU-minutes.", "A calculation may also rest on runs that weren't added for it."]}}